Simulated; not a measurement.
{"formula": "Ba2AcIrO6", "space_group": "C2/m", "property": "refractive index and optical absorption", "method": {"name": "r²SCAN by independent particles, moved to HSE06's gap, without excitons, local fields, phonons or spin–orbit coupling", "program": "dft", "known_error": "We have no test on magnets, and in our tests on 54 other crystals with direct gaps over 1.2 eV, it missed the refractive index measured below the gap by 3% on average."}, "notes": ["Spin–orbit coupling, which is left out, may change the gap and this spectrum.", "The onsets share the error of HSE06's gap. In our one test on a magnet of a 4d or 5d metal HSE06's gap was about 2 eV wider than the measured one, and in 44 magnetic insulators of 3d metals it missed by 0.7 eV on average.", "The remaining notes are on the crystal's structure and ground state.", "The ground state's two gaps alone don't show whether spin–orbit coupling has inverted the bands.", "The magnetic orders were compared without spin–orbit coupling, which is strong on Ir, and can change which is lowest.", "r²SCAN can choose the wrong magnetic order, or give one to a crystal that really has none."], "caution": "Some of these results are doubtful; see the notes after them.", "values": {"refractive_index_at_long_wavelengths": 2.26, "electronic_permittivity": 5.13, "refractive_index_at_589_nm": 2.46, "refractive_index_at_589_nm_by_polarisation": {"at 17° from c": 2.36, "along b": 2.39, "at 52° from a": 2.62}, "birefringence_at_long_wavelengths": 0.124, "birefringence_at_589_nm": 0.256, "abbe_number": null, "onset_of_direct_absorption_at_1_per_μm_eV": 1.53, "onset_above_band_gap_eV": 0.15, "onset_of_direct_absorption_at_10_per_μm_eV": 2.46, "direct_absorption_at_589_nm_per_μm": 1.5, "efficiency_of_an_ideal_solar_cell_0.5_μm_thick_by_direct_absorption_percent": 21.4}, "structure": {"cell": {"a": 10.481, "b": 6.118, "c": 6.236, "beta": 125.05}, "sites": [["Ba", "4i", 0.2438, 0, 0.7327], ["Ac", "2a", 0, 0, 0], ["Ir", "2d", 0, 0.5, 0.5], ["O", "4i", 0.2829, 0, 0.2147], ["O", "8j", 0.0394, 0.2694, 0.3163]], "relaxed_in": "r²SCAN", "starting_structure": "a guess, made by putting other elements into another crystal's structure, and relaxing or resizing it with learned potentials"}, "ground_state": {"method": "r²SCAN", "program": "dft", "energy_above_hull_meV_per_atom": 4, "magnetic_order": "antiferromagnetic"}, "notes_on_the_results": {"notes": ["Every transition is moved up by 1.22 eV, which makes the least direct gap 1.38 eV, as in HSE06. That is also its band gap.", "The transition across r²SCAN's least direct gap is forbidden or nearly so: its Kane energy 2|p|²/m is under 0.01 eV. No transition at that point up to 3.0 eV higher has a mean Kane energy of 1 eV.", "Some polarisation reaches 1 per μm at 1.52 eV, and at 2.00 eV all of them do, a spread of 0.49 eV. The first polarisation lies at 17° from c and the last at 45° from c, 62° apart. In between, the strongest absorption falls back to 1.6 per μm, at 1.72 eV.", "Up to 8 eV, the mean ε₂, smoothed by 0.1 eV, has peaks of 4.6 at 2.6 eV, 4.1 at 4.1 eV, 0.87 at 5.4 eV and 5.1 at 6.8 eV.", "Light of 589 nm lies above the direct gap, so the index there is the real part of a complex one, which we haven't tested and which can change fast with the wavelength. The mean index rises by 0.6288 from 656 to 486 nm, for an Abbe number of 2.3, which doesn't count, since the crystal absorbs at or near those wavelengths.", "Sunlight (AM1.5G) offers 33.7 mA/cm² above the band gap of 1.38 eV, of which a film 500 nm thick on a mirror, with no reflection at its front, absorbs 21.7. With only the radiative loss of a perfect absorber with that gap, a film's efficiency would be 21.4%. That is as uncertain as the absorption near the edge.", "The shift exceeds the gap that it corrects, so the strength of the absorption near the edge is uncertain. Where that absorption is strong, the index is uncertain too, even at long wavelengths. In a magnet one shift for all transitions is crude, and those within an ion's own shell, which colour many such crystals, are missing. If p, d or f levels of Ir form a band edge, spin–orbit coupling mixes them, which can brighten a weak or forbidden transition, though not one that parity forbids, and can shrink the spread between polarisations.", "HSE06 can hold up moments and open a false gap in a compound of a 4d or 5d metal that is really a metal, as many ruthenates and molybdates are.", "The remaining notes are on the crystal's structure and ground state.", "Without a U, the gap in r²SCAN of a compound with moments on an open d shell can be several times too narrow.", "By the formula's charges, its Ir has four 5d electrons, and in an octahedron spin–orbit coupling usually leaves such an ion with no moment (J = 0). So the real crystal may well have no moments on Ir, and no order of them. In our tests K₂OsBr₆ and Ba₂YIrO₆ kept their moments even with the coupling, though both are really non-magnetic (Warzanowski et al., doi:10.1103/PhysRevB.108.125120, 2023; and Hammerath et al., arXiv:1707.06027, 2017)."]}, "run_times": {"this_property": ["HSE06 single point with band energies (20 atoms, 24 k-points, bands at 4 k-points, spin-polarised): 43 s on 32 vCPUs (Intel Xeon).", "r²SCAN single point with independent-particle optics, 2 runs (20 atoms, 108 k-points, spin-polarised): 30 s (1 k-point for the optics, 78 empty bands) and 26 min (121 empty bands, k·p interpolation between the k-points) on 16 vCPUs (AMD EPYC).", "Together these used 7.4 vCPU-hours."]}}